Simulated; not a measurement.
{"formula": "C24H16CoN10Se2", "space_group": "P-1", "property": "orbital make-up of the electronic states", "method": {"name": "r²SCAN+rVV10, with Löwdin's projections of the states", "program": "our DFT code", "known_error": "In our tests on 61 crystals, our DFT code and VASP agreed within 0.05 eV on a centre and 1 point on a share nine times in ten, but another choice of orbitals often changes a share by 10 to 60% of itself, and typically moves a centre by 0.1 eV, or by 0.3 for an early metal's d and 0.7 for a metal's p."}, "notes": ["Our DFT code projects the states on free atoms' orbitals, made orthogonal by Löwdin's method, and our own script averages over energy, so counts and shares are approximate.", "A shell's centre is the mean energy of the middle 80% of its filled states, over all its element's atoms, and its marks are the means around their 10% and 90% points. Its count includes its share of the bonds, so a formally empty shell has one too.", "Energies are from the valence-band top, and states are counted down to −12 eV. A shell may have gaps between its marks, so its centre is a mean and needn't be a level. Weight in a distant band can pull a mark far out, and the centre too.", "The shares of the highest filled and the lowest empty state are means over any states that are degenerate with them. Those within 0.3 eV can differ, since a flatter band nearby can outweigh that state.", "The rest of the states lies in shells that aren't named, such as most elements' outer s, or in no orbital, as between the atoms. Most metals' empty p shells aren't projected on, so their neighbours' counts and shares take in part of that weight.", "These states are calculated without spin–orbit coupling, which would split Se 4p.", "The remaining notes are on the crystal's structure and ground state.", "Without a U, the gap in r²SCAN+rVV10 of a compound with moments on an open d shell can be several times too narrow.", "r²SCAN+rVV10 can choose the wrong magnetic order, or give one to a crystal that really has none."], "caution": "Some of these results are doubtful; see the notes after them.", "values": {"filled_shells": {"Co 3d": {"electrons_per_atom": 7.2, "centre_eV": -2.05, "lower_mark_eV": -5.3, "upper_mark_eV": -0.3}, "C 2p": {"electrons_per_atom": 2.6, "centre_eV": -5.81, "lower_mark_eV": -9.6, "upper_mark_eV": -2.4}, "N 2p": {"electrons_per_atom": 3.1, "centre_eV": -5.33, "lower_mark_eV": -9.4, "upper_mark_eV": -1.9}, "H 1s": {"electrons_per_atom": 0.6, "centre_eV": -6.89, "lower_mark_eV": -10.0, "upper_mark_eV": -4.5}, "Se 4p": {"electrons_per_atom": 4.3, "centre_eV": -1.7, "lower_mark_eV": -5.8, "upper_mark_eV": -0.5}}, "shares_within_0.3_eV_of_the_valence_band_top_percent": {"Co 3d": 60, "Se 4p": 26, "N 2p": 7, "C 2p": 7, "the rest": 1}, "shares_within_0.3_eV_of_the_conduction_band_bottom_percent": {"Co 3d": 79, "C 2p": 12, "Se 4p": 6, "N 2p": 1, "the rest": 1}, "shares_of_the_highest_filled_state_percent": {"Co 3d": 57, "Se 4p": 29, "N 2p": 7, "C 2p": 7, "the rest": 1}, "shares_of_the_lowest_empty_state_percent": {"Co 3d": 77, "C 2p": 15, "Se 4p": 4, "N 2p": 2, "the rest": 2}, "other_spins_edge_below_the_valence_band_top_eV": 0.32, "other_spins_edge_above_the_conduction_band_bottom_eV": 0.45, "top_and_bottom_have_opposite_spins": false}, "structure": {"cell": {"a": 7.973, "b": 8.393, "c": 9.315, "alpha": 82.02, "beta": 73.78, "gamma": 77.41}, "sites": [["Co", "1a", 0, 0, 0], ["C", "2i", 0.0014, 0.7981, 0.7333], ["C", "2i", 0.2538, 0.1545, 0.7287], ["C", "2i", 0.2903, 0.4897, 0.8638], ["C", "2i", 0.3438, 0.3636, 0.9612], ["C", "2i", 0.3613, 0.8212, 0.9939], ["C", "2i", 0.3907, 0.94, 0.8659], ["C", "2i", 0.4063, 0.504, 0.2756], ["C", "2i", 0.4148, 0.1706, 0.6269], ["C", "2i", 0.4162, 0.5565, 0.7449], ["C", "2i", 0.4309, 0.9338, 0.3529], ["C", "2i", 0.4433, 0.0513, 0.232], ["C", "2i", 0.4735, 0.6991, 0.0602], ["N", "2i", 0.0156, 0.1481, 0.1523], ["N", "2i", 0.1849, 0.7024, 0.185], ["N", "2i", 0.1925, 0.8162, 0.0737], ["N", "2i", 0.2413, 0.043, 0.8462], ["N", "2i", 0.3557, 0.6303, 0.1785], ["H", "2i", 0.1303, 0.2335, 0.717], ["H", "2i", 0.1502, 0.5397, 0.8769], ["H", "2i", 0.2476, 0.3108, 0.0508], ["H", "2i", 0.302, 0.9248, 0.4295], ["H", "2i", 0.2988, 0.4609, 0.3609], ["H", "2i", 0.3254, 0.1348, 0.2148], ["H", "2i", 0.3709, 0.6561, 0.6694], ["H", "2i", 0.4169, 0.2639, 0.5342], ["Se", "2i", 0.0223, 0.713, 0.564]], "relaxed_in": "r²SCAN+rVV10", "starting_structure": "a measured one from the Crystallography Open Database"}, "ground_state": {"method": "r²SCAN+rVV10", "program": "our DFT code", "energy_above_hull_meV_per_atom": 270, "magnetic_order": "ferromagnetic", "kind_of_order_is_decided_in_this_method": false}, "notes_on_the_results": {"notes": ["What a shell has below the lowest energy that is counted, as in the 2s bands of N, O and F, is left out, so its count can be short. That limit may run through a band here, so the marks and centres of H 1s may depend on it.", "The remaining notes are on the crystal's structure and ground state.", "The magnetic order is undecided, since the lowest states are too close to rank with confidence. The spins lie 8.0 Å or more apart and hardly couple, so they would be paramagnetic at all but the lowest temperatures.", "The gap depends on the order: in r²SCAN+rVV10 and on the same k-points, another state, with opposed spins and no net moment, has a gap that is 0.06 eV wider.", "With one of its ions in another spin state, the crystal lies lower than in the state to which the values belong."]}, "run_times": {"this_property": ["Our DFT code, r²SCAN+rVV10 single point with density of states (53 atoms, 36 k-points, 392-point k-mesh for the density of states, spin-polarised): 4.5 min on 16 vCPUs (AMD EPYC)."]}}